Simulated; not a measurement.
{"formula": "Y5As4Te", "space_group": "Immm", "property": "electric field gradients and quadrupole couplings", "method": {"name": "r²SCAN+rVV10", "program": "dft", "known_error": "In our tests on 74 crystals, 83 quadrupole couplings of various elements lay typically 10% from the measured ones, and within 25% four times in five, though small ones can be far off."}, "notes": ["The gradients are for atoms at rest. Vzz is the tensor's principal value of largest size. A coupling is the size of eQVzz/h, for the isotope's tabulated quadrupole moment Q (Stone, IAEA, INDC(NDS)-0833, 2021). A site's number counts its element's sites in the structure's order.", "Spin–orbit coupling is left out, which can move the gradients at and beside Te. In our tests it moved some heavy elements' by next to nothing, and Bi's in Bi₂Se₃ by over half."], "caution": "Some of these results are doubtful; see the notes after them.", "structure": {"cell": {"a": 4.139, "b": 5.88, "c": 20.795}, "sites": [["Y", "2a", 0, 0, 0], ["Y", "4i", 0, 0, 0.1986], ["Y", "4i", 0, 0, 0.389], ["As", "4j", 0.5, 0, 0.0994], ["As", "4j", 0.5, 0, 0.297], ["Te", "2d", 0.5, 0, 0.5]], "relaxed_in": "r²SCAN+rVV10", "starting_structure": "a calculated one from the Alexandria database"}, "values": {"sites": {"Y1": {"Vzz_1e21_V_per_m2": 2.46, "asymmetry": 0.04}, "Y2": {"Vzz_1e21_V_per_m2": 0.94, "asymmetry": 0.03}, "Y3": {"Vzz_1e21_V_per_m2": -1.27, "asymmetry": 0.81}, "As1": {"Vzz_1e21_V_per_m2": 1.26, "asymmetry": 0.29, "Vzz_axis": "along b (towards a neighbouring Y)", "isotope": "75As", "quadrupole_coupling_size_MHz": 9.51, "highest_NQR_line_MHz": 4.82}, "As2": {"Vzz_1e21_V_per_m2": 2.14, "asymmetry": 0.37, "Vzz_axis": "along b (towards a neighbouring Y)", "isotope": "75As", "quadrupole_coupling_size_MHz": 16.1, "highest_NQR_line_MHz": 8.24}, "Te": {"Vzz_1e21_V_per_m2": -6.3, "asymmetry": 0.23}}}, "ground_state": {"method": "r²SCAN+rVV10", "program": "dft", "energy_above_hull_meV_per_atom": 15, "magnetic_order": "none"}, "notes_on_the_results": {"notes": ["By Löwdin's projections, As1's p orbital along the axis of Vzz holds 1.37 electrons, and the two across it 1.37 each on average; As2's p orbital along the axis of Vzz holds 1.35 electrons, and the two across it 1.36 each on average. These counts move charge from anions to cations, so they compare only between sites with like neighbours, and to about 0.03 electron. In our tests an imbalance of under 0.2 electron followed the gradient poorly.", "At Y1, Y2, Y3 and Te, a coarser mesh of k-points may change the gradient by up to a quarter, or by 0.04 × 10²¹ V/m² where it is small.", "Where the asymmetry is near 1, Vzz's sign and axis say little.", "The remaining notes are on the crystal's structure and ground state.", "Another structure of this formula, one built by analogy with a form of Th₅As₄Te, in space group C2/m, lies 13 meV per atom below the crystal."]}, "run_times": {"this_property": ["r²SCAN+rVV10 single point with electric field gradients, 2 runs (10 atoms): 18 s (675 k-points) and 30 s (1,620 k-points) on 16 vCPUs (AMD EPYC).", "r²SCAN+rVV10 single point (10 atoms, 336 k-points): 14 s on 16 vCPUs (AMD EPYC).", "Together these used 17 vCPU-minutes."]}}